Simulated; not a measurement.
{"property": "adsorption energy", "adsorbate": "H2Se", "adsorbate_name": "hydrogen selenide", "adsorbate_formula": "H2Se", "surface": "a free monolayer of MoS₂", "series": ["Adsorption of the hydrides of Ge, As, Se and Br on a free monolayer of MoS₂, changing the element", "Adsorption of the hydrides of group 16 on a free monolayer of MoS₂, changing the element"], "definition": "The energy of the slab with one adsorbate, less those of the relaxed clean slab and the free adsorbate, so that a negative one means binding. It has no zero-point, thermal or spin–orbit term.", "method": "Plane-wave PAW DFT, with a dipole correction and Gaussian smearing of 0.01 eV, extrapolated to none. r²SCAN+rVV10 relaxed the slabs at a cutoff of 570 eV with a shifted 2×2 mesh. rev-vdW-DF2, RPBE-D3, HSE06-D3 and ωB97M-V are self-consistent single points on those structures, at 510 eV (570 for ωB97M-V). D3 is the dftd3 library's, with zero damping for RPBE and Becke–Johnson damping for HSE06. The free adsorbate is in a box, at Γ. The DFT code's cutoffs are the middle of a smooth edge, and its single points have its search for lower electronic states. The slab's runs have no spin, and that with the adsorbate was tested for a magnetic state.", "slab": "The sheet has the bulk crystal's lattice, and one atom is held so that it can't drift. Its cell has 32 S and 16 Mo, and one adsorbate on one side, which is 0.72 per nm².", "search": "The learned potential PET-MAD with D3 proposed poses from 80 starts and 24 further moves. DFT took a few steps in 10 trials, and went on to relax 4. The search was for the whole molecule, and didn't look for its reactions, whose products may lie much lower. Starts were put in contact, so a barrier may lie between the gas and a structure here.", "known_errors": "Against 9 measured energies of hydrocarbons, N₂ and CO on graphite or graphene, r²SCAN+rVV10 passed our check. It missed them by 0.01 eV on average (3% of their mean), and changes between like cases by 0.02 eV (7%). The other methods' errors in the energies were 6% in rev-vdW-DF2 and 6% in RPBE-D3. None of those adsorbates had Se, so this case counts as unchecked. In 76 adsorptions of molecules on silicon and, less often, its oxide and nitride, mostly weak ones, the mean differences from our values corrected to CCSD(T) were 8% (0.05 eV) for r²SCAN+rVV10, 10% for rev-vdW-DF2, 12% for ωB97M-V, 15% for RPBE-D3 and 17% for HSE06-D3. In 70 random cases, two searches that were at least as thorough as this one differed by over 0.05 eV in five (by up to 1.2 eV, or about 50%), and in a sixth only one of them found a minimum with the molecule whole. So a lower structure is missed in a few per cent or more. In 25 cases, 1.3 to 2 times the area moved the energy by 0.02 eV on average (1%), and 0.19 at most. In 27 cases on nine crystalline faces, a slab half as thick again moved it by 0.01 eV on average (1%) and 0.08 at most, but on rutile TiO₂(110) the thickness moved it by up to 0.3 eV (12%).", "adsorption_energy_eV": {"r²SCAN+rVV10": -0.19, "rev-vdW-DF2": -0.19, "RPBE-D3": -0.22, "HSE06-D3": -0.31, "ωB97M-V": -0.21}, "agreement": "The 5 functionals agree on the sign. They span 0.12 eV, or 63% of r²SCAN+rVV10's value.", "in_r²SCAN+rVV10": {"geometry": {"about": "A bond here is a distance within 0.4 Å of the sum of two covalent radii, or 0.3 Å with H.", "binding": "No atom of it is within bonding distance of the surface, and it has no ordinary hydrogen bond.", "pair_that_comes_nearest_to_a_bond_ang": {"adsorbate Se to surface S": 3.45}, "height_of_its_lowest_Se_over_the_outermost_S_ang": 3.32, "its_most_changed_bonds_free_and_adsorbed_ang": {"Se–H": [[1.463, 1.467], [1.463, 1.465]]}, "largest_move_in_the_slab_but_for_H_ang": {"S": 0.01}, "shortest_distance_to_its_periodic_images_ang": 11.48}, "parts_of_the_energy_eV": {"straining_the_slab": 0.0, "straining_the_adsorbate": 0.0, "joining_the_two_in_those_shapes": -0.19}, "rVV10's_term_within_the_whole_eV": -0.13, "bader_charges_e": {"net_on_the_adsorbate's_atoms": 0.0}, "dipole_of_the_free_adsorbate_debye": 0.66, "shift_of_the_vacuum_level_on_adsorption_eV": -0.05, "vibrations": {"about": "Harmonic and unscaled. The slab is fixed. Modes against the surface are rough, and those under 100 cm⁻¹ aren't listed.", "free_per_cm": [2440, 2426, 1061], "adsorbed_per_cm": [2418, 2402, 1056, 169, 152], "change_of_zero_point_energy_on_adsorption_eV": 0.02}, "structure": {"about": "In Å, from the slab's nearest atom, with z along the outward normal.", "cell_ang": [[12.693, 0.0, 0.0], [-6.346, 10.992, 0.0], [0.0, 0.0, 20.0]], "adsorbate": ["Se -1.86 1.87 3.32", "H -1.89 1.04 4.53", "H -1.27 0.78 2.55"], "nearest_atoms_of_the_slab": ["S 0.00 0.00 0.00", "S -1.59 2.75 -0.01", "S -3.17 0.00 0.00", "Mo -1.59 0.92 -1.55", "S 1.59 2.75 0.00", "S -1.59 -2.75 0.00", "S -4.76 2.75 0.00", "Mo 1.59 0.92 -1.55", "Mo 0.00 -1.83 -1.55", "S -3.17 5.50 0.00"]}}, "orbital_levels_from_the_vacuum_eV": {"about": "A thin slab's edges differ from a thick crystal's, and may be those of either face. An empty level within 1.2 eV of the vacuum is left out.", "r²SCAN+rVV10": {"clean_slab_over_the_whole_zone": {"highest_filled": -6.16, "lowest_empty": -4.4}, "free_adsorbate": {"highest_filled": -6.19}, "clean_slab_on_the_mesh": {"highest_filled": -6.19, "lowest_empty": -4.34}, "with_the_adsorbate_on_the_mesh": {"highest_filled": -6.12, "lowest_empty": -4.29, "shares_of_those_on_the_adsorbate": [0.2, 0.0]}}, "HSE06": {"clean_slab_over_the_whole_zone": {"highest_filled": -6.38, "lowest_empty": -4.23}, "free_adsorbate": {"highest_filled": -6.74}, "clean_slab_on_the_mesh": {"highest_filled": -6.44, "lowest_empty": -4.16}, "with_the_adsorbate_on_the_mesh": {"highest_filled": -6.4, "lowest_empty": -4.13, "shares_of_those_on_the_adsorbate": [0.01, 0.0]}}}, "runs_below": "They are those on the slab with its adsorbate, and any that ran out of memory. The references' had like inputs, and are left out with their warnings. The first steps were stopped after six on purpose, which the DFT code can call a failure.", "run_times": ["search for poses with the learned potential PET-MAD-S 1.6.0 and D3 (51 atoms): 341 s on 16 vCPUs (AMD EPYC).", "r²SCAN+rVV10 first steps from several poses in the DFT code, 3 runs (51 atoms): 157 to 622 s each on 8 vCPUs (AMD EPYC, Intel Xeon).", "r²SCAN+rVV10 relaxation, 4 runs (51 atoms): 30 to 112 s each on 8 vCPUs (AMD EPYC, Intel Xeon).", "r²SCAN+rVV10 forces at displaced structures, for vibrations, in the DFT code (51 atoms): 632 s on 8 vCPUs (AMD EPYC).", "r²SCAN+rVV10 single point, 2 runs (51 atoms): 359 to 370 s each on 8 vCPUs (AMD EPYC).", "rev-vdW-DF2 and RPBE single points (51 atoms): 153 s on 8 vCPUs (Intel Xeon).", "HSE06 single point (51 atoms): 863 s on 8 vCPUs (AMD EPYC).", "run in the DFT code that needed more memory: 2,154 s on 8 vCPUs (AMD EPYC).", "ωB97M-V single point (51 atoms): 3,055 s on 16 vCPUs (Intel Xeon)."]}